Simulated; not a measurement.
{"formula": "RbNa3Cu2As2", "space_group": "Pm", "property": "band gap", "method": {"name": "HSE06, without phonons or spin–orbit coupling, but for the values that name the coupling", "program": "dft", "known_error": "In our tests on 80 compounds of Cu or Ag, HSE06 missed the measured gap by 0.35 eV on average, and was usually too narrow."}, "notes": ["Coordinates of k are in the reciprocal axes of the conventional cell."], "structure": {"cell": {"a": 5.582, "b": 5.361, "c": 6.52, "beta": 105.2}, "sites": [["Rb", "1a", 0, 0, 0], ["Na", "1a", 0.3668, 0, 0.6745], ["Na", "1b", 0.1108, 0.5, 0.3643], ["Na", "1b", 0.7567, 0.5, 0.6684], ["Cu", "2c", 0.5696, 0.2582, 0.191], ["As", "1a", 0.7931, 0, 0.4595], ["As", "1b", 0.3524, 0.5, 0.9063]], "relaxed_in": "r²SCAN", "starting_structure": "a calculated one from the Open Quantum Materials Database"}, "values": {"band_gap_eV": 1.07, "gap_type": "indirect", "valence_top_at": "zone-boundary point k = (0, 0, 0.5)", "conduction_bottom_at": "Γ", "least_direct_gap_eV": 1.43, "least_direct_gap_at": "Γ", "band_gap_with_spin_orbit_eV": 1.05}, "ground_state": {"method": "r²SCAN", "program": "dft", "energy_above_hull_meV_per_atom": 47, "band_gap_eV": 0.61, "magnetic_order": "none"}, "notes_on_the_results": {"notes": ["The gap with spin–orbit coupling is HSE06's, less the 0.02 eV that the coupling takes from the gap in r²SCAN on this structure."]}, "run_times": {"this_property": ["HSE06 single point with band energies (8 atoms, 80 k-points, bands at 4 k-points): 39 s on 16 vCPUs (Intel Xeon).", "r²SCAN+SOC single point with band energies (8 atoms, 80 k-points, with a search for the band edges over many further k-points): 48 s on 16 vCPUs (Intel Xeon).", "Together these used 23 vCPU-minutes.", "Of these, the runs added for a study of the band edges with spin–orbit coupling (methods run: r²SCAN+SOC) used 13 vCPU-minutes.", "A calculation may also rest on runs that weren't added for it."]}}